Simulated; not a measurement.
{"formula": "NiCr2O4", "space_group": "I4_1/amd", "property": "refractive index and optical absorption", "method": {"name": "r²SCAN+U by independent particles, moved to HSE06's gap, without excitons, local fields, phonons or spin–orbit coupling", "program": "dft", "known_error": "We have no test on magnets, and in our tests on 54 other crystals with direct gaps over 1.2 eV, it missed the refractive index measured below the gap by 3% on average."}, "notes": ["In a magnet one shift for all transitions is crude, and those within an ion's own shell, which colour many such crystals, are missing. Its magnetic order, with its orbitals, has less symmetry than the given structure, and so adds to any difference between polarisations. Domains, or warmth, would average that part out.", "The onsets share the error of HSE06's gap. In our tests on 44 magnetic insulators of 3d metals, HSE06 missed the measured gap, mostly an edge of absorption, by 0.7 eV on average, and was usually too wide.", "Coordinates of k are in the reciprocal axes of the conventional cell.", "The remaining notes are on the crystal's structure and ground state.", "In our tests on oxides, the gap in r²SCAN with a U missed measured ones by 0.5 eV on average, and was about as often too wide as too narrow.", "r²SCAN+U can choose the wrong magnetic order, or give one to a crystal that really has none."], "caution": "Some of these results are doubtful; see the notes after them.", "structure": {"origin_choice": 2, "cell": {"a": 5.96, "c": 8.137}, "sites": [["Ni", "4a", 0, 0.75, 0.125], ["Cr", "8d", 0, 0, 0.5], ["O", "16h", 0, 0.0276, 0.2561]], "relaxed_in": "r²SCAN+U (U = 2.4 eV on Ni and 1 eV on Cr)", "starting_structure": "a measured one from the Crystallography Open Database"}, "values": {"refractive_index_at_long_wavelengths": 2.14, "electronic_permittivity": 4.6, "refractive_index_at_589_nm": 2.21, "refractive_index_at_589_nm_by_polarisation": {"across c": 2.22, "along c": 2.2}, "birefringence_at_long_wavelengths": 0.04, "birefringence_at_589_nm": 0.054, "abbe_number": 22, "onset_of_direct_absorption_at_1_per_μm_eV": 3.39, "onset_above_band_gap_eV": 0.17, "onset_of_direct_absorption_at_10_per_μm_eV": 3.97, "direct_absorption_at_589_nm_per_μm": 0, "efficiency_of_an_ideal_solar_cell_0.5_μm_thick_by_direct_absorption_percent": 1.8}, "ground_state": {"method": "r²SCAN+U", "program": "dft", "energy_above_hull_meV_per_atom": 23, "magnetic_order": "ferrimagnetic", "kind_of_order_is_decided_in_this_method": false}, "notes_on_the_results": {"notes": ["Every transition is moved up by 1.27 eV, which makes the least direct gap 3.29 eV, as in HSE06. The band gap in HSE06 is 3.22 eV, and without phonons nothing is absorbed between the two.", "The transition across r²SCAN+U's least direct gap, at the zone-boundary point k = (0, 0, 1), is forbidden or nearly so: its Kane energy 2|p|²/m is under 0.01 eV. The first transition at that point whose mean Kane energy is 1 eV or more lies 2.70 eV higher.", "Some polarisation reaches 1 per μm at 3.32 eV, and at 3.58 eV all of them do, a spread of 0.27 eV. By axis, it is first reached at 3.34 eV across c and 3.57 eV along c.", "Up to 10 eV, the mean ε₂, smoothed, has peaks of 1.6 at 4.4 eV and 7.4 at 7.4 eV.", "The order of its spins splits polarisations that the given structure makes alike, so the spread of the onsets is unsure, and the birefringence may owe something to that order.", "The remaining notes are on the crystal's structure and ground state.", "The magnetic order is undecided, since the states that were compared may fill their orbitals differently.", "In rougher runs, whose k-points may differ, another magnetic order has nearly the lowest one's energy, and a gap in r²SCAN+U that is about 0.4 eV wider.", "In its magnetic order, a distortion strains the crystal by up to 1.9% and shifts atoms by up to 0.07 Å, which is averaged out in the structure that is given."]}, "run_times": {"this_property": ["HSE06 single point with band energies (14 atoms, 48 k-points, bands at 6 k-points, spin-polarised): 36 s on 16 vCPUs (AMD EPYC).", "r²SCAN+U single point with independent-particle optics, 2 runs (14 atoms, 288 k-points, spin-polarised): 61 s (1 k-point for the optics, 49 empty bands) and 9.0 min (66 empty bands) on 16 vCPUs (AMD EPYC).", "Together these used 2.8 vCPU-hours."]}}